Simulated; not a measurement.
{"formula": "YNiIn2", "space_group": "Cmcm", "property": "optical response and colour of a metal", "method": {"name": "r²SCAN", "program": "dft", "known_error": "In our tests on 21 metals, its reflectance near 633 nm missed the measured one by 4 percentage points in the median, but by 19 to 28 in copper, TiN and AuAl₂, and in an earlier test by 38 in VN."}, "notes": ["The spectrum is that of independent particles, without local fields or spin–orbit coupling. The free electrons' damping isn't calculated, but taken as 0.1 eV. The transitions between bands are smeared by 0.1 eV, and their lifetimes, which would smooth peaks and dips, are left out.", "A reflectance is a flat surface's at normal incidence, and the colour is that of its mirror reflection in daylight. They and ε are means over polarisations. The film is free-standing and has that mean ε, and the sunlight is AM1.5G. The sphere is far smaller than the wavelength, and a value for a range is a mean over photon energy. The dip is the lowest clear local minimum from 390 to 750 nm, and its place is only rough.", "The lowest plasmon is taken as the first energy at which ε₁ rises through zero with an ε₂ under 2, or under 5 if that zero is sharp. The strongest peak of energy loss can lie far higher. Over 8 eV ε₁ often grazes zero, so the plasmon can be many eV wide, and another zero could have counted. Its energy hasn't been tested against measurement."], "values": {"unscreened_plasma_energy_of_free_electrons_eV": 3.75, "least_unscreened_plasma_energy_over_polarisations_eV": 3.2, "polarisation_of_plasmon_and_onset": "along a", "lowest_plasmon_eV": 12.68, "interband_onset_eV": null, "reflectance_percent": {"450 nm": 45, "550 nm": 51, "633 nm": 53, "650 nm": 53}, "permittivity_at_633_nm": {"ε1": -0.36, "ε2": 19}, "dip_in_reflectance": {"wavelength_nm": 460, "reflectance_percent": 45}, "interband_ε2": {"0.5 eV": 41, "0.75 eV": 24, "1 eV": 27, "1.25 eV": 28, "1.5 eV": 30, "2 eV": 19, "3 eV": 15, "5 eV": 8.3}, "plasmonic_quality_−ε1/ε2_at_633_nm": 0.02, "colour_CIELAB": {"L*": 77, "a*": 0, "b*": 6, "C*": 6}, "sunlight_absorbed_by_an_opaque_piece_percent": 45, "daylight_through_a_10_nm_film_percent": 27, "width_of_hyperbolic_range_eV": 0.0, "absorption_of_a_small_sphere_in_water_um2_per_um3": {"400 to 700 nm": 16, "700 to 1350 nm": 5.3}, "mean_interband_ε2_from_800_to_2500_nm": 28}, "structure": {"cell": {"a": 4.311, "b": 10.466, "c": 7.301}, "sites": [["Y", "4c", 0, 0.0674, 0.25], ["Ni", "4c", 0, 0.7875, 0.25], ["In", "8f", 0, 0.3553, 0.0496]], "relaxed_in": "r²SCAN", "starting_structure": "a measured one from the Crystallography Open Database"}, "ground_state": {"method": "r²SCAN", "program": "dft", "energy_above_hull_meV_per_atom": 0, "magnetic_order": "none"}, "notes_on_the_results": {"notes": ["The free electrons' plasma energy is 3.75 eV (4.4 along a, 3.6 along b and 3.2 along c). The plasmon is given for light polarised along a, where the crystal conducts best. That polarisation's ε₁ first rises through zero at 1.07 eV, but with an ε₂ of 13 that is too damped to count as a plasmon. The lowest zero that is sharp, or has little loss, is the plasmon at 12.68 eV.", "For light polarised along a, the ε₂ of the transitions between bands is already over 1 at 0.3 eV, the lowest energy that is looked at, so no onset is given. A clear window, in which it stays under 1 just above the plasmon, is looked for only where the plasmon lies under 5 eV.", "At 633 nm, by axis, ε is −1.6 + 15i along a, −3.2 + 25i along b and 3.8 + 17i along c. Depending on the polarisation, it reflects 51% along a, 60% along b and 48% along c, a contrast of 12 points.", "The absorption of a small sphere of it in water has no strong, clear peak between 0.5 and 5 eV, but rises to 65 μm² per μm³ by 5 eV. The sphere's plasmon needs ε₁ near −3.5 and a small ε₂.", "From 2.85 eV to 4.23 eV, ε₁ is negative for one polarisation and positive for another, and that is the widest of several such stretches. But to count as hyperbolic it has to be larger in size than ε₂ in both, and no such range is 0.05 eV wide. Within that stretch it comes nearest at 3.95 eV, where ε is 4.6 + 12i along a, −3.7 + 9.8i along b and −0.42 + 10i along c."]}, "run_times": {"this_property": ["r²SCAN single point with independent-particle optics (8 atoms, 400 k-points, 68 empty bands): 12 min on 4 vCPUs (AMD EPYC)."]}}